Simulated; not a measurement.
{"material": "Ni₂In on β-Ga₂O₃(001)", "family": "contacts to zinc oxide and gallium oxide", "design": {"semiconductor": "beta-Ga2O3", "face": "(001)", "contact": "Ni2In"}, "name": "Ni₂In on β-Ga₂O₃(001)", "semiconductor": "beta-Ga2O3", "semiconductor_face": "(001)", "contact": "Ni2In", "contact_structure": "relaxed from COD 7063465", "contact_space_group": "P6_3/mmc", "spin": "none, so any magnetic order is left out", "terminating_element": null, "segregated_element": null, "method": "Periodic cells of alternating semiconductor and contact, each with two interfaces and its own orientation of the contact, which takes the strain. The learned potential PET-MAD chose each cell's endings and arrangement. The DFT code then relaxed all but the semiconductor's middle in r²SCAN (PAW, 480 eV). A barrier joins r²SCAN's Fermi level to the bulk's HSE06 band edges through the electrostatic potential in that middle. It and the interface energy are means of the cell's two interfaces. The interface energy is against the bulk semiconductor and the strained contact, whose strain energy is the learned potential's, at the chemical potentials given, which are in the middle of any range that is left free, and against the pure element for any added atoms. That with no reservoir has each cell at the potentials that favour it least, of those that the two crystals allow. A relaxation has settled once its forces are under 0.12 eV/Å and the next step promises under 0.03 eV, or once they are under 0.35 eV/Å and two steps have gained under 0.03 eV.", "check_against_measurements": {"summary": "This method failed its comparison with measurements on such contacts. Against published electron barriers of 28 contacts on ZnO and β-Ga₂O₃, it was 0.57 eV off (root mean square), and 0.28 eV too low on average. The difference between two contacts was 0.75 eV off, which is worse than the 0.25 eV of predicting none, as it makes barriers vary with the metal far more than measured ones do. Compounds and interface energies are unchecked. That comparison came before the search was made to favour stoichiometric faces, and a rerun of most of its cases was still worse than predicting none. The calculated gaps of ZnO and β-Ga₂O₃ are only 2.50 and 4.19 eV, against a measured 3.35 (as quoted in Allen's thesis, University of Canterbury, 2008) and 4.88 (as quoted by Mock et al., Physical Review B 96, 245205, 2017), so hole barriers are probably too low. So these values are this method's, and aren't known to be a real contact's.", "properties": {}}, "notes": ["every interface is clean and at 0 K; the search lets the outer 3 to 4 Å of each crystal mix, which for a reactive metal can take up most or all of the contact, as that may be only 11 Å thick", "the search is short and can miss the lowest arrangement, and the barriers have no image lowering or band bending", "the k-mesh is shifted to leave out the zone's centre, so states at a band's very edge aren't sampled; a negative barrier means that the Fermi level lies in the band, and its size is rough", "in choosing the cells, any more or less O than a stoichiometric face has was priced at whichever end of the semiconductor's range of chemical potentials favours it least"], "caution": "Some of these results are doubtful; see the notes after them.", "electron_barrier_eV": 1.24, "hole_barrier_eV": 2.94, "hse06_band_gap_eV": 4.19, "interface_energy_J_per_m2": 1.11, "interface_energy_with_no_reservoir_J_per_m2": 1.12, "values_are": "means over the cells", "cells_without_a_result": 0, "barrier_standard_error_eV": 0.19, "barrier_standard_error_is": "from the 0.27 eV by which such a contact's cells usually scatter", "chemical_potentials_against_the_elements_eV": {"Ga": -2.61, "O": -1.74, "Ni": -0.01, "In": -0.02}, "cells": [{"contact_face": "(10-11)", "contact_strains_percent": [-1.9, -6.7], "area_angstrom2": 74.5, "formula": "Ga64In32Ni49O96", "electron_barrier_eV": 1.12, "hole_barrier_eV": 3.06, "interface_energy_J_per_m2": 1.08, "k_mesh": [4, 2, 1], "largest_force_eV_per_angstrom": 0.057, "relaxation_settled": true, "thickest_mixed_layer_angstrom": 0.0, "contact_atoms": 81, "contact_atoms_over_3.6_angstrom_from_the_semiconductors": 63, "structure_from_the_learned_potential": {"lattice_angstrom": [[-1.519, 6.128, 0.0], [-12.153, 0.0, 0.0], [4.7, 0.427, 38.519]], "species": ["Ni", "Ni", "Ni", "In", "In", "In", "In", "In", "In", "Ni", "Ni", "Ni", "Ni", "Ni", "Ni", "Ni", "Ni", "Ni", "Ni", "Ni", "In", "In", "In", "In", "In", "In", "In", "O", "O", "O", "O", "Ga", "Ga", "Ga", "Ga", "O", "O", "O", "O", "Ga", "Ga", "Ga", "Ga", "O", "O", "O", "O", "O", "O", "O", "O", "Ga", "Ga", "Ga", "Ga", "O", "O", "O", "O", "Ga", "Ga", "Ga", "Ga", "O", "O", "O", "O", "O", "O", "O", "O", "Ga", "Ga", "Ga", "Ga", "O", "O", "O", "O", "Ga", "Ga", "Ga", "Ga", "O", "O", "O", "O", "O", "O", "O", "O", "Ga", "Ga", "Ga", "Ga", "O", "O", "O", "O", "Ga", "Ga", "Ga", "Ga", "O", "O", "O", "O", "O", "O", "O", "O", "Ga", "Ga", "Ga", "Ga", "O", "O", "O", "O", "Ga", "Ga", "Ga", "Ga", "O", "O", "O", "O", "O", "O", "O", "O", "Ga", "Ga", "Ga", "Ga", "O", "O", "O", "O", "Ga", "Ga", "Ga", "Ga", "O", "O", "O", "O", "O", "O", "O", "O", "Ga", "Ga", "Ga", "Ga", "O", "O", "O", "O", "Ga", "Ga", "Ga", "Ga", "O", "O", "O", "O", "O", "O", "O", "O", "Ga", "Ga", "Ga", "Ga", "O", "O", "O", "O", "Ga", "Ga", "Ga", "Ga", "O", "O", "O", "O", "In", "In", "In", "In", "In", "In", "Ni", "Ni", "In", "Ni", "Ni", "Ni", "Ni", "Ni", "Ni", "Ni", "Ni", "Ni", "In", "In", "In", "In", "In", "In", "Ni", "Ni", "Ni", "Ni", "Ni", "Ni", "Ni", "Ni", "Ni", "Ni", "Ni", "Ni", "In", "In", "In", "Ni", "Ni", "Ni", "In", "In", "In", "Ni", "Ni", "Ni", "Ni", "Ni", "Ni", "Ni", "Ni", "Ni"], "cartesian_positions_angstrom": [[-10.126, 3.896, -16.328], [-5.068, -0.16, -16.109], [-1.469, 1.797, -16.03], [-7.775, 0.234, -16.219], [-4.283, 2.447, -15.988], [-12.805, 4.416, -16.016], [-3.676, 5.354, -16.13], [-7.497, 3.278, -15.902], [-10.609, 1.291, -15.812], [-6.07, 1.507, -14.52], [-5.575, 4.404, -14.491], [-2.476, 3.478, -14.435], [-3.246, 0.748, -14.356], [-11.023, 5.17, -14.314], [-8.209, 5.187, -14.242], [-12.072, 2.684, -14.224], [-0.411, 0.121, -14.288], [-9.575, 3.126, -14.119], [-8.324, 1.072, -13.868], [-4.419, 2.659, -13.074], [-7.123, 3.128, -12.731], [-10.564, 1.302, -12.595], [-5.069, 0.18, -12.622], [-1.759, 1.741, -12.574], [-3.706, 4.977, -12.578], [-12.855, 4.543, -12.548], [-9.672, 4.942, -12.122], [-1.578, 0.247, -10.874], [-10.644, 0.206, -10.75], [-7.615, 0.209, -10.636], [-4.606, 0.04, -10.629], [-4.535, 3.324, -10.334], [-1.474, 3.416, -10.148], [-7.566, 3.332, -10.102], [-10.592, 3.414, -10.103], [-2.989, 2.35, -9.955], [-12.117, 2.371, -9.885], [-6.015, 2.35, -9.795], [-9.112, 2.364, -9.745], [-12.158, 0.48, -9.536], [-3.056, 0.435, -9.535], [-9.117, 0.483, -9.45], [-6.095, 0.443, -9.463], [-4.507, 4.664, -8.935], [-1.527, 4.737, -8.856], [-7.612, 4.671, -8.793], [-10.666, 4.724, -8.772], [-1.519, 0.623, -8.171], [-10.652, 0.632, -8.103], [-4.531, 0.595, -8.102], [-7.584, 0.624, -8.059], [-3.05, 4.832, -7.454], [-6.073, 4.838, -7.425], [-12.157, 4.872, -7.386], [-9.112, 4.862, -7.375], [-3.032, 2.923, -7.154], [-12.165, 2.948, -7.124], [-6.071, 2.942, -7.089], [-9.121, 2.957, -7.053], [-1.519, 1.935, -6.814], [-4.553, 1.943, -6.806], [-10.643, 1.964, -6.789], [-7.596, 1.968, -6.771], [-1.54, 5.21, -6.274], [-10.642, 5.238, -6.245], [-7.58, 5.221, -6.254], [-4.546, 5.195, -6.287], [-10.64, 1.477, -5.027], [-7.596, 1.475, -5.015], [-4.552, 1.483, -5.033], [-1.52, 1.479, -5.04], [-1.519, 4.751, -4.484], [-10.634, 4.751, -4.484], [-7.596, 4.751, -4.484], [-4.557, 4.751, -4.484], [-12.153, 3.757, -4.196], [-9.115, 3.757, -4.196], [-6.076, 3.757, -4.196], [-3.038, 3.757, -4.196], [-12.153, 1.848, -3.866], [-9.115, 1.848, -3.866], [-6.076, 1.848, -3.866], [-3.038, 1.848, -3.866], [-1.519, 6.085, -3.178], [-10.634, 6.085, -3.178], [-7.596, 6.085, -3.178], [-4.557, 6.085, -3.178], [-10.634, 2.013, -2.462], [-7.596, 2.013, -2.462], [-4.557, 2.013, -2.462], [-1.519, 2.013, -2.462], [-10.634, 0.123, -1.775], [-7.596, 0.123, -1.775], [-4.557, 0.123, -1.775], [-1.519, 0.123, -1.775], [-12.153, 4.341, -1.445], [-9.115, 4.341, -1.445], [-6.076, 4.341, -1.445], [-3.038, 4.341, -1.445], [-10.634, 3.348, -1.156], [-7.596, 3.348, -1.156], [-4.557, 3.348, -1.156], [-1.519, 3.348, -1.156], [-12.153, 0.476, -0.616], [-9.115, 0.476, -0.616], [-6.076, 0.476, -0.616], [-3.038, 0.476, -0.616], [-10.634, 2.88, 0.616], [-7.596, 2.88, 0.616], [-4.557, 2.88, 0.616], [-1.519, 2.88, 0.616], [-12.153, 0.008, 1.156], [-9.115, 0.008, 1.156], [-6.076, 0.008, 1.156], [-3.038, 0.008, 1.156], [-12.153, 5.143, 1.445], [-9.115, 5.143, 1.445], [-6.076, 5.143, 1.445], [-3.038, 5.143, 1.445], [-12.153, 3.233, 1.775], [-9.115, 3.233, 1.775], [-6.076, 3.233, 1.775], [-3.038, 3.233, 1.775], [-12.153, 1.343, 2.462], [-9.115, 1.343, 2.462], [-6.076, 1.343, 2.462], [-3.038, 1.343, 2.462], [-10.634, 3.399, 3.178], [-7.596, 3.399, 3.178], [-4.557, 3.399, 3.178], [-1.519, 3.399, 3.178], [-10.634, 1.509, 3.866], [-7.596, 1.509, 3.866], [-4.557, 1.509, 3.866], [-1.519, 1.509, 3.866], [-12.153, 5.727, 4.196], [-9.115, 5.727, 4.196], [-6.076, 5.727, 4.196], [-3.038, 5.727, 4.196], [-10.634, 4.734, 4.484], [-7.596, 4.734, 4.484], [-4.557, 4.734, 4.484], [-1.519, 4.734, 4.484], [-12.154, 1.873, 5.032], [-9.112, 1.886, 5.026], [-6.074, 1.884, 5.027], [-3.04, 1.877, 5.029], [-10.647, 4.264, 6.26], [-7.591, 4.252, 6.257], [-4.542, 4.278, 6.272], [-1.529, 4.292, 6.278], [-9.11, 1.401, 6.785], [-3.038, 1.407, 6.794], [-6.069, 1.405, 6.788], [-12.152, 1.403, 6.803], [-7.587, 0.407, 7.078], [-10.626, 0.415, 7.093], [-4.557, 0.41, 7.114], [-1.522, 0.424, 7.124], [-9.124, 4.622, 7.372], [-6.061, 4.621, 7.394], [-12.17, 4.643, 7.426], [-3.027, 4.652, 7.453], [-12.168, 2.754, 8.092], [-3.039, 2.737, 8.11], [-9.123, 2.735, 8.109], [-6.067, 2.729, 8.114], [-7.587, 4.751, 8.798], [-10.598, 4.79, 8.812], [-4.579, 4.776, 8.856], [-1.523, 4.822, 8.901], [-10.633, 2.902, 9.482], [-1.503, 2.896, 9.498], [-4.528, 2.877, 9.495], [-7.603, 2.893, 9.479], [-7.615, 1.012, 9.758], [-10.696, 1.006, 9.801], [-4.58, 0.981, 9.872], [-1.538, 0.979, 9.908], [-7.632, 6.102, 10.06], [-10.673, 6.156, 10.075], [-4.572, 6.095, 10.199], [-1.544, 6.104, 10.35], [-12.123, 3.285, 10.641], [-3.013, 3.197, 10.674], [-6.062, 3.093, 10.756], [-9.081, 3.111, 10.788], [-8.596, 4.826, 12.24], [-5.466, 4.516, 12.38], [-11.686, 2.618, 12.551], [-6.399, 1.736, 12.504], [-2.471, 3.854, 12.579], [-11.414, 5.761, 12.601], [-9.025, 2.2, 12.597], [-0.291, 0.137, 12.893], [-3.154, 0.988, 13.067], [-6.922, 6.012, 14.026], [-4.539, 2.81, 14.172], [-7.371, 3.507, 14.139], [-10.088, 3.974, 14.158], [-7.959, 0.598, 14.265], [-1.25, 2.0, 14.306], [-12.804, 4.47, 14.388], [-3.601, 5.276, 14.454], [-10.616, 1.292, 14.404], [-5.657, 4.565, 15.868], [-6.038, 1.513, 15.876], [-2.569, 3.433, 15.986], [-8.974, 2.464, 15.911], [-11.019, 5.545, 15.997], [-0.32, 0.28, 15.888], [-8.344, 5.05, 15.932], [-3.233, 0.921, 15.972], [-11.717, 2.92, 15.986], [-4.48, 2.657, 17.503], [-7.815, 0.62, 17.512], [-12.894, 4.559, 17.435], [-3.653, 5.317, 17.501], [-7.213, 3.321, 17.603], [-10.663, 1.257, 17.58], [-6.62, 6.085, 17.674], [-10.037, 3.949, 17.695], [-1.272, 1.938, 17.565], [-3.207, 1.051, 19.029], [-8.406, 5.119, 19.231], [-11.881, 3.115, 19.248], [-2.513, 3.606, 19.077], [-6.113, 1.637, 19.174], [-11.136, 5.662, 19.274], [-5.395, 4.25, 19.256], [-8.873, 2.082, 19.313], [-0.208, 0.073, 19.166], [-3.49, 5.2, 20.674], [-7.12, 3.132, 20.864], [-10.794, 1.237, 20.818], [-1.47, 2.014, 20.817], [-6.56, 6.157, 20.73], [-9.98, 3.906, 20.899], [-4.279, 2.564, 20.784], [-7.625, 0.656, 21.051], [-13.057, 4.633, 21.004]]}, "structure_relaxed_in_r2scan": {"lattice_angstrom": [[-1.519, 6.128, 0.0], [-12.153, 0.0, 0.0], [4.659, 0.413, 38.514]], "species": ["Ni", "Ni", "Ni", "In", "In", "In", "In", "In", "In", "Ni", "Ni", "Ni", "Ni", "Ni", "Ni", "Ni", "Ni", "Ni", "Ni", "Ni", "In", "In", "In", "In", "In", "In", "In", "O", "O", "O", "O", "Ga", "Ga", "Ga", "Ga", "O", "O", "O", "O", "Ga", "Ga", "Ga", "Ga", "O", "O", "O", "O", "O", "O", "O", "O", "Ga", "Ga", "Ga", "Ga", "O", "O", "O", "O", "Ga", "Ga", "Ga", "Ga", "O", "O", "O", "O", "O", "O", "O", "O", "Ga", "Ga", "Ga", "Ga", "O", "O", "O", "O", "Ga", "Ga", "Ga", "Ga", "O", "O", "O", "O", "O", "O", "O", "O", "Ga", "Ga", "Ga", "Ga", "O", "O", "O", "O", "Ga", "Ga", "Ga", "Ga", "O", "O", "O", "O", "O", "O", "O", "O", "Ga", "Ga", "Ga", "Ga", "O", "O", "O", "O", "Ga", "Ga", "Ga", "Ga", "O", "O", "O", "O", "O", "O", "O", "O", "Ga", "Ga", "Ga", "Ga", "O", "O", "O", "O", "Ga", "Ga", "Ga", "Ga", "O", "O", "O", "O", "O", "O", "O", "O", "Ga", "Ga", "Ga", "Ga", "O", "O", "O", "O", "Ga", "Ga", "Ga", "Ga", "O", "O", "O", "O", "O", "O", "O", "O", "Ga", "Ga", "Ga", "Ga", "O", "O", "O", "O", "Ga", "Ga", "Ga", "Ga", "O", "O", "O", "O", "In", "In", "In", "In", "In", "In", "Ni", "Ni", "In", "Ni", "Ni", "Ni", "Ni", "Ni", "Ni", "Ni", "Ni", "Ni", "In", "In", "In", "In", "In", "In", "Ni", "Ni", "Ni", "Ni", "Ni", "Ni", "Ni", "Ni", "Ni", "Ni", "Ni", "Ni", "In", "In", "In", "Ni", "Ni", "Ni", "In", "In", "In", "Ni", "Ni", "Ni", "Ni", "Ni", "Ni", "Ni", "Ni", "Ni"], "cartesian_positions_angstrom": [[-10.113, 3.92, -16.351], [-5.066, -0.145, -16.09], [-1.48, 1.809, -16.02], [-7.784, 0.251, -16.221], [-4.288, 2.476, -15.959], [-12.776, 4.458, -15.99], [-3.674, 5.367, -16.073], [-7.503, 3.296, -15.866], [-10.599, 1.323, -15.862], [-6.074, 1.511, -14.515], [-5.573, 4.409, -14.469], [-2.464, 3.5, -14.455], [-3.272, 0.78, -14.345], [-10.986, 5.15, -14.304], [-8.24, 5.211, -14.226], [-12.074, 2.662, -14.25], [-0.37, 0.115, -14.287], [-9.588, 3.114, -14.11], [-8.299, 1.05, -13.848], [-4.443, 2.679, -13.034], [-7.152, 3.141, -12.732], [-10.565, 1.243, -12.647], [-5.059, 0.184, -12.622], [-1.758, 1.752, -12.586], [-3.667, 4.99, -12.602], [-12.832, 4.499, -12.549], [-9.675, 4.918, -12.1], [-1.577, 0.249, -10.86], [-10.646, 0.227, -10.742], [-7.616, 0.199, -10.62], [-4.615, 0.044, -10.624], [-4.538, 3.33, -10.347], [-1.474, 3.423, -10.159], [-7.567, 3.334, -10.11], [-10.596, 3.418, -10.115], [-2.991, 2.354, -9.946], [-12.119, 2.374, -9.862], [-6.016, 2.353, -9.786], [-9.113, 2.367, -9.734], [-12.162, 0.482, -9.539], [-3.058, 0.439, -9.535], [-9.123, 0.484, -9.454], [-6.097, 0.446, -9.457], [-4.516, 4.667, -8.92], [-1.527, 4.738, -8.847], [-7.61, 4.67, -8.78], [-10.665, 4.724, -8.756], [-1.522, 0.63, -8.163], [-10.654, 0.638, -8.097], [-4.531, 0.602, -8.097], [-7.584, 0.63, -8.052], [-3.05, 4.843, -7.462], [-6.071, 4.843, -7.432], [-12.157, 4.883, -7.39], [-9.115, 4.871, -7.381], [-3.033, 2.934, -7.14], [-12.167, 2.959, -7.103], [-6.07, 2.949, -7.076], [-9.123, 2.966, -7.042], [-1.52, 1.945, -6.816], [-4.553, 1.952, -6.808], [-10.645, 1.974, -6.793], [-7.598, 1.978, -6.773], [-1.541, 5.208, -6.268], [-10.642, 5.241, -6.237], [-7.582, 5.22, -6.249], [-4.546, 5.191, -6.281], [-10.641, 1.494, -5.024], [-7.595, 1.491, -5.012], [-4.552, 1.498, -5.028], [-1.521, 1.495, -5.036], [-1.519, 4.751, -4.484], [-10.634, 4.751, -4.484], [-7.596, 4.751, -4.484], [-4.557, 4.751, -4.484], [-12.153, 3.757, -4.196], [-9.115, 3.757, -4.196], [-6.076, 3.757, -4.196], [-3.038, 3.757, -4.196], [-12.153, 1.848, -3.866], [-9.115, 1.848, -3.866], [-6.076, 1.848, -3.866], [-3.038, 1.848, -3.866], [-1.519, 6.085, -3.178], [-10.634, 6.085, -3.178], [-7.596, 6.085, -3.178], [-4.557, 6.085, -3.178], [-10.634, 2.013, -2.462], [-7.596, 2.013, -2.462], [-4.557, 2.013, -2.462], [-1.519, 2.013, -2.462], [-10.634, 0.123, -1.775], [-7.596, 0.123, -1.775], [-4.557, 0.123, -1.775], [-1.519, 0.123, -1.775], [-12.153, 4.341, -1.445], [-9.115, 4.341, -1.445], [-6.076, 4.341, -1.445], [-3.038, 4.341, -1.445], [-10.634, 3.348, -1.156], [-7.596, 3.348, -1.156], [-4.557, 3.348, -1.156], [-1.519, 3.348, -1.156], [-12.153, 0.476, -0.616], [-9.115, 0.476, -0.616], [-6.076, 0.476, -0.616], [-3.038, 0.476, -0.616], [-10.634, 2.88, 0.616], [-7.596, 2.88, 0.616], [-4.557, 2.88, 0.616], [-1.519, 2.88, 0.616], [-12.153, 0.008, 1.156], [-9.115, 0.008, 1.156], [-6.076, 0.008, 1.156], [-3.038, 0.008, 1.156], [-12.153, 5.143, 1.445], [-9.115, 5.143, 1.445], [-6.076, 5.143, 1.445], [-3.038, 5.143, 1.445], [-12.153, 3.233, 1.775], [-9.115, 3.233, 1.775], [-6.076, 3.233, 1.775], [-3.038, 3.233, 1.775], [-12.153, 1.343, 2.462], [-9.115, 1.343, 2.462], [-6.076, 1.343, 2.462], [-3.038, 1.343, 2.462], [-10.634, 3.399, 3.178], [-7.596, 3.399, 3.178], [-4.557, 3.399, 3.178], [-1.519, 3.399, 3.178], [-10.634, 1.509, 3.866], [-7.596, 1.509, 3.866], [-4.557, 1.509, 3.866], [-1.519, 1.509, 3.866], [-12.153, 5.727, 4.196], [-9.115, 5.727, 4.196], [-6.076, 5.727, 4.196], [-3.038, 5.727, 4.196], [-10.634, 4.734, 4.484], [-7.596, 4.734, 4.484], [-4.557, 4.734, 4.484], [-1.519, 4.734, 4.484], [-12.154, 1.853, 5.029], [-9.112, 1.864, 5.023], [-6.072, 1.861, 5.023], [-3.038, 1.855, 5.028], [-10.642, 4.256, 6.251], [-7.585, 4.242, 6.245], [-4.534, 4.266, 6.259], [-1.522, 4.284, 6.271], [-9.106, 1.376, 6.786], [-3.034, 1.386, 6.799], [-6.064, 1.383, 6.789], [-12.148, 1.381, 6.803], [-7.583, 0.385, 7.062], [-10.622, 0.393, 7.08], [-4.551, 0.387, 7.099], [-1.517, 0.403, 7.118], [-9.116, 4.601, 7.374], [-6.051, 4.596, 7.394], [-12.164, 4.621, 7.437], [-3.019, 4.628, 7.458], [-12.16, 2.729, 8.09], [-3.026, 2.714, 8.111], [-9.114, 2.715, 8.1], [-6.055, 2.711, 8.102], [-7.574, 4.739, 8.776], [-10.586, 4.774, 8.796], [-4.56, 4.76, 8.827], [-1.508, 4.8, 8.886], [-10.611, 2.879, 9.479], [-1.489, 2.872, 9.51], [-4.512, 2.869, 9.505], [-7.587, 2.883, 9.475], [-7.592, 1.003, 9.741], [-10.666, 0.98, 9.792], [-4.567, 0.974, 9.865], [-1.528, 0.954, 9.93], [-7.611, 6.082, 10.062], [-10.638, 6.13, 10.088], [-4.566, 6.068, 10.202], [-1.52, 6.084, 10.359], [-12.097, 3.25, 10.631], [-2.991, 3.185, 10.677], [-6.056, 3.094, 10.742], [-9.069, 3.095, 10.779], [-8.612, 4.859, 12.199], [-5.472, 4.624, 12.332], [-11.656, 2.696, 12.568], [-6.444, 1.798, 12.516], [-2.52, 3.863, 12.608], [-11.41, 5.853, 12.613], [-9.035, 2.275, 12.672], [-0.293, 0.157, 12.901], [-3.254, 1.072, 13.293], [-7.006, 6.048, 14.038], [-4.675, 2.944, 14.167], [-7.391, 3.582, 14.142], [-10.063, 4.07, 14.168], [-7.965, 0.62, 14.304], [-1.183, 2.015, 14.288], [-12.814, 4.508, 14.373], [-3.643, 5.299, 14.485], [-10.669, 1.309, 14.448], [-5.7, 4.619, 15.905], [-6.043, 1.561, 15.911], [-2.58, 3.432, 15.952], [-8.988, 2.502, 15.892], [-11.05, 5.579, 16.006], [-0.358, 0.278, 15.916], [-8.373, 5.085, 15.968], [-3.232, 0.939, 16.088], [-11.746, 2.954, 15.968], [-4.477, 2.702, 17.53], [-7.849, 0.664, 17.503], [-12.899, 4.558, 17.442], [-3.647, 5.284, 17.533], [-7.266, 3.36, 17.625], [-10.69, 1.295, 17.553], [-6.68, 6.112, 17.723], [-10.093, 3.946, 17.693], [-1.259, 1.973, 17.57], [-3.203, 1.051, 19.019], [-8.473, 5.142, 19.247], [-11.909, 3.125, 19.297], [-2.508, 3.616, 19.097], [-6.164, 1.67, 19.198], [-11.171, 5.672, 19.278], [-5.439, 4.272, 19.279], [-8.92, 2.097, 19.314], [-0.21, 0.095, 19.166], [-3.49, 5.206, 20.675], [-7.205, 3.174, 20.863], [-10.815, 1.243, 20.858], [-1.495, 2.016, 20.863], [-6.599, 6.19, 20.706], [-10.006, 3.918, 20.946], [-4.256, 2.583, 20.766], [-7.705, 0.654, 21.076], [-13.09, 4.657, 21.04]]}}, {"contact_face": "(10-11)", "contact_strains_percent": [-1.9, -6.7], "area_angstrom2": 74.5, "formula": "Ga64In31Ni50O96", "electron_barrier_eV": 1.36, "hole_barrier_eV": 2.82, "interface_energy_J_per_m2": 1.14, "rough_electron_barriers_at_the_semiconductors_upper_and_lower_faces_from_the_field_in_its_middle_eV": [1.28, 1.44], "k_mesh": [4, 2, 1], "largest_force_eV_per_angstrom": 0.09, "relaxation_settled": true, "thickest_mixed_layer_angstrom": 0.0, "contact_atoms": 81, "contact_atoms_over_3.6_angstrom_from_the_semiconductors": 63, "structure_from_the_learned_potential": {"lattice_angstrom": [[-1.519, 6.128, 0.0], [-12.153, 0.0, 0.0], [-1.139, 2.439, 38.491]], "species": ["Ni", "Ni", "In", "Ni", "In", "In", "In", "In", "In", "Ni", "Ni", "Ni", "Ni", "Ni", "Ni", "Ni", "Ni", "Ni", "In", "In", "In", "In", "Ni", "In", "In", "In", "Ni", "O", "O", "O", "O", "Ga", "Ga", "Ga", "Ga", "O", "O", "O", "O", "Ga", "Ga", "Ga", "Ga", "O", "O", "O", "O", "O", "O", "O", "O", "Ga", "Ga", "Ga", "Ga", "O", "O", "O", "O", "Ga", "Ga", "Ga", "Ga", "O", "O", "O", "O", "O", "O", "O", "O", "Ga", "Ga", "Ga", "Ga", "O", "O", "O", "O", "Ga", "Ga", "Ga", "Ga", "O", "O", "O", "O", "O", "O", "O", "O", "Ga", "Ga", "Ga", "Ga", "O", "O", "O", "O", "Ga", "Ga", "Ga", "Ga", "O", "O", "O", "O", "O", "O", "O", "O", "Ga", "Ga", "Ga", "Ga", "O", "O", "O", "O", "Ga", "Ga", "Ga", "Ga", "O", "O", "O", "O", "O", "O", "O", "O", "Ga", "Ga", "Ga", "Ga", "O", "O", "O", "O", "Ga", "Ga", "Ga", "Ga", "O", "O", "O", "O", "O", "O", "O", "O", "Ga", "Ga", "Ga", "Ga", "O", "O", "O", "O", "Ga", "Ga", "Ga", "Ga", "O", "O", "O", "O", "O", "O", "O", "O", "Ga", "Ga", "Ga", "Ga", "O", "O", "O", "O", "Ga", "Ga", "Ga", "Ga", "O", "O", "O", "O", "Ni", "In", "In", "In", "In", "Ni", "In", "In", "Ni", "Ni", "Ni", "Ni", "Ni", "Ni", "Ni", "Ni", "Ni", "Ni", "In", "In", "In", "In", "In", "In", "Ni", "Ni", "Ni", "Ni", "Ni", "Ni", "Ni", "Ni", "Ni", "Ni", "Ni", "Ni", "In", "In", "In", "Ni", "Ni", "Ni", "In", "In", "In", "Ni", "Ni", "Ni", "Ni", "Ni", "Ni", "Ni", "Ni", "Ni"], "cartesian_positions_angstrom": [[-9.517, 5.924, -16.107], [-4.295, 1.7, -16.105], [-1.573, 1.266, -16.141], [-13.004, 3.824, -16.032], [-3.482, 4.336, -16.056], [-10.354, 3.272, -16.044], [-10.816, 0.288, -16.051], [-6.504, 5.234, -15.886], [-7.26, 2.366, -16.142], [-8.539, 4.3, -14.583], [-4.58, 6.185, -14.463], [-12.037, 2.073, -14.374], [-5.221, 3.286, -14.469], [-2.003, 5.589, -14.327], [-6.119, 0.852, -14.452], [-2.705, 2.585, -14.262], [-11.229, 4.988, -14.288], [-9.034, 1.423, -14.355], [-7.212, 2.764, -12.973], [-0.972, 3.711, -12.772], [-10.175, 3.244, -12.754], [-10.918, 0.478, -12.65], [-1.506, 1.051, -12.606], [-9.131, 5.948, -12.699], [-4.308, 1.296, -12.668], [-3.785, 4.625, -12.584], [-6.194, 4.653, -11.751], [-1.542, 0.2, -10.82], [-4.575, 0.186, -10.781], [-10.637, 0.119, -10.638], [-7.604, 0.074, -10.648], [-1.519, 3.361, -10.167], [-4.646, 3.429, -10.158], [-7.521, 3.38, -10.162], [-10.603, 3.338, -10.123], [-3.102, 2.388, -9.983], [-9.037, 2.363, -9.839], [-12.151, 2.356, -9.803], [-6.053, 2.297, -9.767], [-12.176, 0.447, -9.53], [-3.026, 0.49, -9.531], [-9.113, 0.447, -9.494], [-6.099, 0.425, -9.479], [-1.559, 4.692, -8.851], [-4.554, 4.73, -8.831], [-10.638, 4.672, -8.82], [-7.575, 4.69, -8.809], [-1.529, 0.636, -8.148], [-4.54, 0.618, -8.129], [-10.632, 0.611, -8.097], [-7.602, 0.6, -8.088], [-3.042, 4.851, -7.423], [-12.153, 4.854, -7.41], [-6.073, 4.862, -7.396], [-9.118, 4.845, -7.393], [-3.042, 2.932, -7.152], [-9.117, 2.94, -7.095], [-6.077, 2.95, -7.087], [-12.155, 2.947, -7.09], [-4.56, 1.949, -6.806], [-1.52, 1.954, -6.803], [-10.637, 1.946, -6.79], [-7.596, 1.951, -6.792], [-1.529, 5.214, -6.272], [-10.637, 5.217, -6.258], [-7.593, 5.228, -6.258], [-4.549, 5.223, -6.264], [-10.636, 1.476, -5.024], [-7.595, 1.48, -5.026], [-4.554, 1.485, -5.036], [-1.522, 1.483, -5.036], [-1.519, 4.751, -4.484], [-10.634, 4.751, -4.484], [-7.596, 4.751, -4.484], [-4.557, 4.751, -4.484], [-12.153, 3.757, -4.196], [-9.115, 3.757, -4.196], [-6.076, 3.757, -4.196], [-3.038, 3.757, -4.196], [-12.153, 1.848, -3.866], [-9.115, 1.848, -3.866], [-6.076, 1.848, -3.866], [-3.038, 1.848, -3.866], [-1.519, 6.085, -3.178], [-10.634, 6.085, -3.178], [-7.596, 6.085, -3.178], [-4.557, 6.085, -3.178], [-10.634, 2.013, -2.462], [-7.596, 2.013, -2.462], [-4.557, 2.013, -2.462], [-1.519, 2.013, -2.462], [-10.634, 0.123, -1.775], [-7.596, 0.123, -1.775], [-4.557, 0.123, -1.775], [-1.519, 0.123, -1.775], [-12.153, 4.341, -1.445], [-9.115, 4.341, -1.445], [-6.076, 4.341, -1.445], [-3.038, 4.341, -1.445], [-10.634, 3.348, -1.156], [-7.596, 3.348, -1.156], [-4.557, 3.348, -1.156], [-1.519, 3.348, -1.156], [-12.153, 0.476, -0.616], [-9.115, 0.476, -0.616], [-6.076, 0.476, -0.616], [-3.038, 0.476, -0.616], [-10.634, 2.88, 0.616], [-7.596, 2.88, 0.616], [-4.557, 2.88, 0.616], [-1.519, 2.88, 0.616], [-12.153, 0.008, 1.156], [-9.115, 0.008, 1.156], [-6.076, 0.008, 1.156], [-3.038, 0.008, 1.156], [-12.153, 5.143, 1.445], [-9.115, 5.143, 1.445], [-6.076, 5.143, 1.445], [-3.038, 5.143, 1.445], [-12.153, 3.233, 1.775], [-9.115, 3.233, 1.775], [-6.076, 3.233, 1.775], [-3.038, 3.233, 1.775], [-12.153, 1.343, 2.462], [-9.115, 1.343, 2.462], [-6.076, 1.343, 2.462], [-3.038, 1.343, 2.462], [-10.634, 3.399, 3.178], [-7.596, 3.399, 3.178], [-4.557, 3.399, 3.178], [-1.519, 3.399, 3.178], [-10.634, 1.509, 3.866], [-7.596, 1.509, 3.866], [-4.557, 1.509, 3.866], [-1.519, 1.509, 3.866], [-12.153, 5.727, 4.196], [-9.115, 5.727, 4.196], [-6.076, 5.727, 4.196], [-3.038, 5.727, 4.196], [-10.634, 4.734, 4.484], [-7.596, 4.734, 4.484], [-4.557, 4.734, 4.484], [-1.519, 4.734, 4.484], [-12.151, 1.874, 5.031], [-9.112, 1.876, 5.033], [-6.08, 1.877, 5.032], [-3.038, 1.882, 5.021], [-10.634, 4.277, 6.273], [-7.608, 4.253, 6.258], [-4.55, 4.26, 6.259], [-1.514, 4.293, 6.274], [-3.039, 1.41, 6.784], [-9.11, 1.399, 6.794], [-6.073, 1.402, 6.796], [-12.15, 1.403, 6.8], [-4.557, 0.402, 7.07], [-10.627, 0.418, 7.11], [-1.523, 0.423, 7.107], [-7.59, 0.419, 7.142], [-6.078, 4.62, 7.374], [-9.119, 4.626, 7.411], [-3.024, 4.652, 7.421], [-12.162, 4.646, 7.437], [-3.026, 2.755, 8.076], [-12.156, 2.748, 8.098], [-6.094, 2.739, 8.112], [-9.114, 2.71, 8.145], [-4.583, 4.792, 8.799], [-7.604, 4.749, 8.812], [-10.597, 4.788, 8.841], [-1.517, 4.822, 8.891], [-4.538, 2.935, 9.462], [-1.512, 2.89, 9.481], [-10.64, 2.888, 9.507], [-7.595, 2.869, 9.503], [-4.579, 1.057, 9.728], [-10.677, 0.985, 9.854], [-1.559, 0.962, 9.884], [-7.533, 0.977, 9.953], [-10.641, 6.143, 10.121], [-4.631, 6.104, 10.126], [-7.504, 6.066, 10.12], [-1.565, 6.081, 10.343], [-3.035, 3.214, 10.62], [-12.149, 3.25, 10.652], [-6.053, 3.21, 10.757], [-9.096, 3.132, 10.789], [-6.093, 4.889, 11.802], [-8.601, 4.771, 12.36], [-2.842, 3.717, 12.592], [-11.95, 2.436, 12.546], [-6.12, 1.992, 12.59], [-9.18, 2.142, 12.491], [-11.475, 5.579, 12.629], [-3.039, 0.516, 12.814], [-0.371, -0.036, 12.89], [-7.983, 0.666, 13.996], [-5.295, -0.045, 14.047], [-13.008, 4.273, 14.243], [-10.231, 3.754, 14.155], [-4.237, 2.434, 14.303], [-7.621, 3.216, 14.165], [-1.532, 1.804, 14.414], [-10.653, 1.189, 14.332], [-3.599, 5.076, 14.581], [-8.58, 5.08, 15.728], [-5.668, 4.077, 15.643], [-0.208, -0.042, 15.864], [-3.431, 0.814, 16.032], [-8.912, 1.984, 15.986], [-11.856, 2.938, 16.045], [-11.216, 5.526, 15.87], [-6.237, 1.503, 15.832], [-2.585, 3.423, 16.021], [-1.471, 1.755, 17.412], [-9.999, 3.92, 17.53], [-6.813, 5.863, 17.438], [-3.76, 5.12, 17.408], [-10.749, 1.101, 17.603], [-7.317, 3.258, 17.543], [-12.976, 4.509, 17.649], [-7.871, 0.377, 17.658], [-4.604, 2.55, 17.454], [-2.648, 3.324, 19.018], [-11.141, 5.466, 19.179], [-6.096, 1.342, 19.209], [-3.359, 0.774, 19.051], [-11.911, 2.827, 19.124], [-8.361, 4.885, 19.317], [-0.533, 0.189, 19.134], [-9.074, 2.315, 19.282], [-5.622, 4.332, 19.156], [-3.78, 5.241, 20.631], [-10.911, 1.204, 20.708], [-7.187, 3.143, 20.876], [-4.376, 2.434, 20.8], [-13.05, 4.5, 20.681], [-7.985, 0.541, 20.923], [-1.542, 1.816, 20.766], [-10.296, 3.851, 20.898], [-6.51, 5.883, 20.94]]}, "structure_relaxed_in_r2scan": {"lattice_angstrom": [[-1.519, 6.128, 0.0], [-12.153, 0.0, 0.0], [-1.127, 2.552, 38.491]], "species": ["Ni", "Ni", "In", "Ni", "In", "In", "In", "In", "In", "Ni", "Ni", "Ni", "Ni", "Ni", "Ni", "Ni", "Ni", "Ni", "In", "In", "In", "In", "Ni", "In", "In", "In", "Ni", "O", "O", "O", "O", "Ga", "Ga", "Ga", "Ga", "O", "O", "O", "O", "Ga", "Ga", "Ga", "Ga", "O", "O", "O", "O", "O", "O", "O", "O", "Ga", "Ga", "Ga", "Ga", "O", "O", "O", "O", "Ga", "Ga", "Ga", "Ga", "O", "O", "O", "O", "O", "O", "O", "O", "Ga", "Ga", "Ga", "Ga", "O", "O", "O", "O", "Ga", "Ga", "Ga", "Ga", "O", "O", "O", "O", "O", "O", "O", "O", "Ga", "Ga", "Ga", "Ga", "O", "O", "O", "O", "Ga", "Ga", "Ga", "Ga", "O", "O", "O", "O", "O", "O", "O", "O", "Ga", "Ga", "Ga", "Ga", "O", "O", "O", "O", "Ga", "Ga", "Ga", "Ga", "O", "O", "O", "O", "O", "O", "O", "O", "Ga", "Ga", "Ga", "Ga", "O", "O", "O", "O", "Ga", "Ga", "Ga", "Ga", "O", "O", "O", "O", "O", "O", "O", "O", "Ga", "Ga", "Ga", "Ga", "O", "O", "O", "O", "Ga", "Ga", "Ga", "Ga", "O", "O", "O", "O", "O", "O", "O", "O", "Ga", "Ga", "Ga", "Ga", "O", "O", "O", "O", "Ga", "Ga", "Ga", "Ga", "O", "O", "O", "O", "Ni", "In", "In", "In", "In", "Ni", "In", "In", "Ni", "Ni", "Ni", "Ni", "Ni", "Ni", "Ni", "Ni", "Ni", "Ni", "In", "In", "In", "In", "In", "In", "Ni", "Ni", "Ni", "Ni", "Ni", "Ni", "Ni", "Ni", "Ni", "Ni", "Ni", "Ni", "In", "In", "In", "Ni", "Ni", "Ni", "In", "In", "In", "Ni", "Ni", "Ni", "Ni", "Ni", "Ni", "Ni", "Ni", "Ni"], "cartesian_positions_angstrom": [[-9.529, 5.872, -16.1], [-4.311, 1.644, -16.112], [-1.573, 1.206, -16.115], [-13.009, 3.767, -16.002], [-3.494, 4.283, -16.081], [-10.365, 3.212, -16.033], [-10.802, 0.244, -16.07], [-6.526, 5.177, -15.894], [-7.25, 2.325, -16.083], [-8.563, 4.249, -14.594], [-4.617, 6.124, -14.477], [-12.024, 2.027, -14.372], [-5.219, 3.261, -14.481], [-1.986, 5.514, -14.359], [-6.086, 0.799, -14.424], [-2.733, 2.557, -14.276], [-11.251, 4.937, -14.286], [-9.058, 1.371, -14.343], [-7.214, 2.744, -12.965], [-0.996, 3.627, -12.766], [-10.181, 3.192, -12.734], [-10.952, 0.412, -12.647], [-1.523, 0.977, -12.656], [-9.126, 5.906, -12.696], [-4.295, 1.262, -12.646], [-3.798, 4.563, -12.608], [-6.204, 4.676, -11.812], [-1.544, 0.265, -10.799], [-4.574, 0.197, -10.756], [-10.64, 0.145, -10.629], [-7.606, 0.09, -10.646], [-1.508, 3.379, -10.173], [-4.641, 3.464, -10.174], [-7.512, 3.411, -10.182], [-10.587, 3.349, -10.118], [-3.099, 2.419, -9.94], [-9.024, 2.381, -9.805], [-12.139, 2.384, -9.761], [-6.044, 2.321, -9.767], [-12.181, 0.47, -9.53], [-3.026, 0.515, -9.529], [-9.108, 0.466, -9.493], [-6.095, 0.448, -9.483], [-1.552, 4.712, -8.835], [-4.554, 4.752, -8.818], [-10.634, 4.69, -8.804], [-7.575, 4.709, -8.793], [-1.527, 0.655, -8.13], [-4.539, 0.64, -8.115], [-10.627, 0.629, -8.087], [-7.596, 0.619, -8.079], [-3.041, 4.875, -7.428], [-12.152, 4.876, -7.417], [-6.072, 4.886, -7.408], [-9.114, 4.866, -7.402], [-3.039, 2.959, -7.117], [-9.116, 2.962, -7.068], [-6.075, 2.973, -7.069], [-12.153, 2.97, -7.06], [-4.559, 1.972, -6.807], [-1.519, 1.976, -6.802], [-10.636, 1.965, -6.792], [-7.593, 1.972, -6.798], [-1.527, 5.222, -6.26], [-10.635, 5.224, -6.249], [-7.59, 5.236, -6.247], [-4.549, 5.228, -6.254], [-10.636, 1.494, -5.018], [-7.595, 1.5, -5.021], [-4.555, 1.503, -5.029], [-1.522, 1.5, -5.028], [-1.519, 4.751, -4.484], [-10.634, 4.751, -4.484], [-7.596, 4.751, -4.484], [-4.557, 4.751, -4.484], [-12.153, 3.757, -4.196], [-9.115, 3.757, -4.196], [-6.076, 3.757, -4.196], [-3.038, 3.757, -4.196], [-12.153, 1.848, -3.866], [-9.115, 1.848, -3.866], [-6.076, 1.848, -3.866], [-3.038, 1.848, -3.866], [-1.519, 6.085, -3.178], [-10.634, 6.085, -3.178], [-7.596, 6.085, -3.178], [-4.557, 6.085, -3.178], [-10.634, 2.013, -2.462], [-7.596, 2.013, -2.462], [-4.557, 2.013, -2.462], [-1.519, 2.013, -2.462], [-10.634, 0.123, -1.775], [-7.596, 0.123, -1.775], [-4.557, 0.123, -1.775], [-1.519, 0.123, -1.775], [-12.153, 4.341, -1.445], [-9.115, 4.341, -1.445], [-6.076, 4.341, -1.445], [-3.038, 4.341, -1.445], [-10.634, 3.348, -1.156], [-7.596, 3.348, -1.156], [-4.557, 3.348, -1.156], [-1.519, 3.348, -1.156], [-12.153, 0.476, -0.616], [-9.115, 0.476, -0.616], [-6.076, 0.476, -0.616], [-3.038, 0.476, -0.616], [-10.634, 2.88, 0.616], [-7.596, 2.88, 0.616], [-4.557, 2.88, 0.616], [-1.519, 2.88, 0.616], [-12.153, 0.008, 1.156], [-9.115, 0.008, 1.156], [-6.076, 0.008, 1.156], [-3.038, 0.008, 1.156], [-12.153, 5.143, 1.445], [-9.115, 5.143, 1.445], [-6.076, 5.143, 1.445], [-3.038, 5.143, 1.445], [-12.153, 3.233, 1.775], [-9.115, 3.233, 1.775], [-6.076, 3.233, 1.775], [-3.038, 3.233, 1.775], [-12.153, 1.343, 2.462], [-9.115, 1.343, 2.462], [-6.076, 1.343, 2.462], [-3.038, 1.343, 2.462], [-10.634, 3.399, 3.178], [-7.596, 3.399, 3.178], [-4.557, 3.399, 3.178], [-1.519, 3.399, 3.178], [-10.634, 1.509, 3.866], [-7.596, 1.509, 3.866], [-4.557, 1.509, 3.866], [-1.519, 1.509, 3.866], [-12.153, 5.727, 4.196], [-9.115, 5.727, 4.196], [-6.076, 5.727, 4.196], [-3.038, 5.727, 4.196], [-10.634, 4.734, 4.484], [-7.596, 4.734, 4.484], [-4.557, 4.734, 4.484], [-1.519, 4.734, 4.484], [-12.152, 1.853, 5.025], [-9.112, 1.856, 5.027], [-6.078, 1.854, 5.026], [-3.038, 1.857, 5.018], [-10.631, 4.26, 6.259], [-7.602, 4.24, 6.246], [-4.545, 4.25, 6.25], [-1.512, 4.279, 6.262], [-3.038, 1.378, 6.787], [-9.108, 1.371, 6.794], [-6.07, 1.371, 6.797], [-12.148, 1.375, 6.8], [-4.554, 0.372, 7.056], [-10.626, 0.387, 7.081], [-1.519, 0.394, 7.089], [-7.589, 0.386, 7.109], [-6.071, 4.589, 7.388], [-9.113, 4.594, 7.412], [-3.019, 4.622, 7.434], [-12.159, 4.616, 7.442], [-3.022, 2.721, 8.072], [-12.151, 2.721, 8.085], [-6.082, 2.707, 8.1], [-9.106, 2.685, 8.128], [-4.57, 4.762, 8.793], [-7.593, 4.722, 8.794], [-10.592, 4.761, 8.821], [-1.509, 4.787, 8.87], [-4.537, 2.891, 9.469], [-1.503, 2.852, 9.478], [-10.621, 2.859, 9.506], [-7.584, 2.842, 9.505], [-4.576, 1.012, 9.736], [-10.66, 0.956, 9.816], [-1.548, 0.93, 9.878], [-7.52, 0.947, 9.911], [-10.623, 6.114, 10.126], [-4.623, 6.06, 10.156], [-7.502, 6.015, 10.144], [-1.543, 6.058, 10.346], [-3.024, 3.175, 10.613], [-12.137, 3.206, 10.636], [-6.048, 3.172, 10.74], [-9.088, 3.095, 10.776], [-6.08, 4.819, 11.855], [-8.606, 4.78, 12.366], [-2.876, 3.748, 12.571], [-11.929, 2.493, 12.565], [-6.174, 2.005, 12.614], [-9.179, 2.187, 12.546], [-11.497, 5.631, 12.603], [-3.083, 0.524, 12.826], [-0.385, -0.008, 12.88], [-8.037, 0.652, 14.015], [-5.338, -0.04, 14.027], [-13.039, 4.321, 14.209], [-10.266, 3.825, 14.188], [-4.272, 2.492, 14.286], [-7.596, 3.289, 14.203], [-1.537, 1.823, 14.392], [-10.696, 1.197, 14.351], [-3.584, 5.096, 14.585], [-8.583, 5.122, 15.756], [-5.661, 4.133, 15.67], [-0.22, -0.018, 15.891], [-3.448, 0.846, 15.982], [-8.952, 2.041, 15.958], [-11.918, 2.977, 16.038], [-11.234, 5.578, 15.866], [-6.254, 1.55, 15.806], [-2.591, 3.454, 16.027], [-1.513, 1.754, 17.4], [-10.044, 3.945, 17.504], [-6.82, 5.942, 17.433], [-3.778, 5.171, 17.406], [-10.759, 1.158, 17.628], [-7.332, 3.28, 17.505], [-12.943, 4.581, 17.69], [-7.87, 0.468, 17.65], [-4.599, 2.564, 17.445], [-2.649, 3.366, 19.004], [-11.109, 5.517, 19.191], [-6.1, 1.399, 19.236], [-3.37, 0.813, 19.057], [-11.909, 2.877, 19.139], [-8.363, 4.938, 19.308], [-0.563, 0.239, 19.149], [-9.08, 2.376, 19.282], [-5.646, 4.365, 19.127], [-3.804, 5.245, 20.631], [-10.911, 1.224, 20.696], [-7.213, 3.209, 20.886], [-4.372, 2.503, 20.82], [-13.06, 4.567, 20.677], [-7.989, 0.593, 20.949], [-1.535, 1.897, 20.782], [-10.24, 3.932, 20.929], [-6.509, 5.916, 20.941]]}}], "notes_on_the_results": {"notes": ["the valence edge is the highest level on the k-mesh, without spin–orbit coupling, so the gap and the hole barrier may be a little over this method's converged values"]}, "run_times": ["structure search with the learned potential PET-MAD, 2 runs (241 atoms): 1,031 to 1,066 s each on 16 vCPUs (AMD EPYC).", "r²SCAN relaxation, 2 runs (241 atoms): 896 to 1,128 s each on 16 vCPUs (Intel Xeon).", "r²SCAN single point (241 atoms): 1,335 s on 16 vCPUs (Intel Xeon).", "r²SCAN single point (241 atoms): 600 s on 16 vCPUs (Intel Xeon)."]}